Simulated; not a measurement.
{"material": "amorphous Lu₀.₉Zr₀.₁O₁.₅₅ on GaN", "family": "amorphous insulators on GaN and silicon carbide", "design": {"channel": "GaN", "host": "Lu", "guest": "Zr", "share": 0.1, "nitrogen": 0}, "what": "one cell of amorphous Lu₀.₉Zr₀.₁O₁.₅₅", "formula": "Lu36Zr4O62", "method": "Quenched from the melt with the learned potential PET-MAD, which also gave the vibrations, and relaxed with its cell in r²SCAN (our DFT code). The gap with vibrations is from one snapshot, so its difference from the gap at rest is noisy. A gap is at Γ. It passes over one filled level for every 20 anions, and up to as many empty ones that are spread over fewer than ten atoms. The optical permittivity is from r²SCAN in VASP.", "check_against_measurements": {"summary": "Barriers for holes were compared with 18 photoemission values from three groups, mostly of simple oxides on GaN. A change of insulator within one group's values was 0.63 eV off, against 1.03 eV for predicting no change, but among the metal oxides alone it was hardly better than predicting no change. Barriers for electrons failed the same check (1.6 eV off, no better than no change), and oxynitrides, the interface's own dipole and the other properties are unchecked.", "properties": {"barrier for holes": {"bar": "missed, with an error in a change of 0.63 eV, where 0.5 was allowed and predicting no change gives 1.03", "least_change_taken_as_resolved": "0.65 eV"}}, "failed": {"barrier for electrons": "an error in a change of 1.63 eV, against a bar of 0.50 and 1.60 for predicting no change"}}, "known_limit": "Against 12 measured cases on GaN and SiC, ten of this method's conduction edges were within about 0.8 eV, as often high as low. MgO's was about 3 eV too low, and that of an oxide of Al and Ti 1.5 eV too high. So a change in the barrier for electrons between insulators was no better than predicting none.", "caveats": ["By our own rule, a cell is partly crystallised if its cations' strongest Bragg peak is over half a perfect crystal's. Glassy ones have 0.15 to 0.4 of it, and some lie between.", "The hybrid's gaps of these glasses can miss those of real films by about 2 eV either way. Silica's is 9.9 eV against a measured 8.9 (Afanas'ev and Stesmans, 2000), and MgO's barriers on GaN are 2.3 eV for holes and 0.1 for electrons, against a measured 1.2 and 2.8 (Supardan and colleagues, 2019)."], "quench_ps": 13.8, "partly_crystallised": false, "density_g_cm3": 8.478, "optical_permittivity_zz": 3.661, "gap_ev": {"r2scan": 3.603, "hse06": 4.747, "dielectric_dependent_pbe0": 5.689, "dielectric_dependent_pbe0_with_vibrations": 5.716}, "cations": {"Lu": {"anions_around": 5.972, "median_bond_angstrom": 2.222}, "Zr": {"anions_around": 6.0, "median_bond_angstrom": 2.079}}, "largest_force_left_ev_angstrom": 0.054, "structure_from_learned_potential": {"lattice_angstrom": [[11.442, 0.0, 0.0], [0.0, 11.442, 0.0], [0.0, 0.0, 11.442]], "sites_fractional": [["O", 0.2724, 0.5884, 0.1699], ["O", 0.2303, 0.3575, 0.9136], ["Zr", 0.9648, 0.9394, 0.9003], ["O", 0.5127, 0.9617, 0.4459], ["Lu", 0.1547, 0.9762, 0.6869], ["Lu", 0.8427, 0.3965, 0.0977], ["O", 0.6151, 0.625, 0.3795], ["Lu", 0.7181, 0.8793, 0.0956], ["O", 0.5701, 0.435, 0.6071], ["O", 0.8365, 0.5002, 0.9482], ["Lu", 0.2372, 0.7439, 0.058], ["O", 0.9858, 0.3158, 0.8229], ["Lu", 0.1219, 0.3139, 0.4481], ["O", 0.2556, 0.5812, 0.7335], ["O", 0.6859, 0.3403, 0.8241], ["Lu", 0.9659, 0.6125, 0.5448], ["Lu", 0.7319, 0.7485, 0.7419], ["Lu", 0.877, 0.1081, 0.1365], ["O", 0.9611, 0.2646, 0.0963], ["Lu", 0.5555, 0.6314, 0.9691], ["O", 0.7154, 0.6993, 0.0415], ["Lu", 0.3253, 0.4783, 0.0225], ["Lu", 0.6173, 0.979, 0.6087], ["Lu", 0.6569, 0.2634, 0.6611], ["O", 0.455, 0.6297, 0.5825], ["O", 0.6609, 0.781, 0.5659], ["O", 0.2147, 0.1764, 0.1358], ["O", 0.0017, 0.7137, 0.3923], ["O", 0.0324, 0.0484, 0.0242], ["O", 0.6371, 0.3025, 0.4109], ["Lu", 0.63, 0.0355, 0.883], ["O", 0.927, 0.6009, 0.173], ["O", 0.6432, 0.9784, 0.2373], ["Lu", 0.4168, 0.6134, 0.2921], ["O", 0.3604, 0.3491, 0.683], ["O", 0.1865, 0.1283, 0.835], ["O", 0.1345, 0.7937, 0.2142], ["O", 0.1003, 0.6442, 0.9692], ["O", 0.4229, 0.3393, 0.1128], ["O", 0.5275, 0.1594, 0.5551], ["Lu", 0.1596, 0.9955, 0.1696], ["Lu", 0.8282, 0.3297, 0.412], ["Lu", 0.3527, 0.0466, 0.47], ["Lu", 0.9123, 0.6608, 0.9929], ["O", 0.4305, 0.422, 0.3404], ["O", 0.9729, 0.9855, 0.2564], ["O", 0.6872, 0.2928, 0.0927], ["Lu", 0.1457, 0.4179, 0.7575], ["O", 0.7925, 0.5906, 0.6239], ["Lu", 0.5638, 0.3087, 0.9571], ["Lu", 0.4425, 0.514, 0.7367], ["O", 0.459, 0.1494, 0.2728], ["O", 0.2498, 0.9821, 0.3306], ["O", 0.9713, 0.2116, 0.4692], ["O", 0.3753, 0.6579, 0.9683], ["O", 0.7901, 0.0231, 0.9851], ["O", 0.1276, 0.2899, 0.6309], ["O", 0.557, 0.5458, 0.1525], ["Lu", 0.4534, 0.9567, 0.175], ["Lu", 0.1484, 0.8445, 0.4209], ["O", 0.314, 0.0795, 0.6522], ["O", 0.059, 0.9786, 0.5215], ["O", 0.0991, 0.7351, 0.6059], ["Lu", 0.5829, 0.3718, 0.2368], ["O", 0.0055, 0.5379, 0.7215], ["O", 0.9027, 0.7677, 0.8266], ["Zr", 0.331, 0.1962, 0.7734], ["O", 0.2977, 0.9177, 0.0806], ["Lu", 0.6245, 0.8325, 0.3752], ["Lu", 0.9142, 0.0435, 0.422], ["O", 0.4838, 0.1665, 0.8633], ["Zr", 0.6242, 0.6005, 0.5509], ["O", 0.5572, 0.9302, 0.0221], ["O", 0.7681, 0.4394, 0.266], ["O", 0.7434, 0.9962, 0.4738], ["O", 0.8247, 0.323, 0.6129], ["Lu", 0.6261, 0.1124, 0.3665], ["O", 0.4798, 0.7879, 0.2557], ["O", 0.295, 0.2323, 0.4272], ["Lu", 0.9655, 0.2052, 0.6732], ["O", 0.7077, 0.1006, 0.7196], ["Lu", 0.1052, 0.2222, 0.9775], ["O", 0.1814, 0.3868, 0.2793], ["O", 0.9136, 0.84, 0.0548], ["O", 0.0069, 0.4665, 0.435], ["O", 0.8088, 0.17, 0.3059], ["O", 0.6028, 0.6253, 0.7841], ["Lu", 0.2858, 0.6939, 0.5796], ["Lu", 0.1169, 0.5705, 0.2891], ["Lu", 0.4516, 0.3254, 0.4995], ["Lu", 0.9506, 0.7928, 0.233], ["O", 0.4787, 0.4625, 0.914], ["Lu", 0.0949, 0.693, 0.7886], ["O", 0.1229, 0.8707, 0.8444], ["O", 0.6273, 0.8914, 0.7771], ["O", 0.9741, 0.0358, 0.754], ["O", 0.7678, 0.7878, 0.2644], ["Zr", 0.3171, 0.2695, 0.2429], ["Lu", 0.7235, 0.6151, 0.2186], ["O", 0.2805, 0.8761, 0.5564], ["Lu", 0.8422, 0.4419, 0.774], ["O", 0.2515, 0.6505, 0.4044]]}, "structure_after_r2scan": {"lattice_angstrom": [[11.012, 0.017, 0.047], [0.017, 11.706, 0.308], [0.047, 0.308, 11.64]], "sites_fractional": [["O", 0.2626, 0.6016, 0.1779], ["O", 0.1622, 0.4048, 0.9498], ["Zr", 0.9773, 0.9322, 0.9035], ["O", 0.5224, 0.9827, 0.439], ["Lu", 0.1356, 0.9241, 0.659], ["Lu", 0.8278, 0.3838, 0.099], ["O", 0.6144, 0.6334, 0.3818], ["Lu", 0.7169, 0.87, 0.0881], ["O", 0.577, 0.4379, 0.5928], ["O", 0.8431, 0.4951, 0.9542], ["Lu", 0.2353, 0.7733, 0.0407], ["O", 0.9691, 0.2966, 0.8257], ["Lu", 0.1166, 0.3117, 0.4615], ["O", 0.2664, 0.566, 0.741], ["O", 0.6566, 0.3583, 0.8263], ["Lu", 0.9793, 0.6075, 0.5525], ["Lu", 0.7383, 0.7446, 0.74], ["Lu", 0.8539, 0.0977, 0.1336], ["O", 0.9397, 0.2496, 0.0899], ["Lu", 0.5562, 0.619, 0.9754], ["O", 0.7167, 0.6925, 0.0488], ["Lu", 0.2896, 0.507, 0.0247], ["Lu", 0.6326, 0.9877, 0.6028], ["Lu", 0.643, 0.2645, 0.6798], ["O", 0.47, 0.6387, 0.6067], ["O", 0.6676, 0.7845, 0.5609], ["O", 0.2004, 0.1862, 0.1417], ["O", 0.0174, 0.7107, 0.3939], ["O", 0.0415, 0.0474, 0.0082], ["O", 0.6283, 0.287, 0.4181], ["Lu", 0.6349, 0.0282, 0.8741], ["O", 0.9343, 0.6084, 0.1884], ["O", 0.6658, 0.997, 0.2149], ["Lu", 0.4157, 0.6174, 0.2859], ["O", 0.3662, 0.3462, 0.6777], ["O", 0.2303, 0.2143, 0.8485], ["O", 0.1446, 0.8148, 0.2061], ["O", 0.112, 0.639, 0.9833], ["O", 0.398, 0.3578, 0.1145], ["O", 0.4967, 0.1551, 0.5936], ["Lu", 0.1578, 0.0078, 0.1622], ["Lu", 0.8204, 0.3283, 0.4211], ["Lu", 0.3455, 0.042, 0.4755], ["Lu", 0.9156, 0.6538, 0.0035], ["O", 0.4229, 0.43, 0.3448], ["O", 0.967, 0.9879, 0.2432], ["O", 0.6636, 0.2954, 0.0867], ["Lu", 0.162, 0.394, 0.7659], ["O", 0.8017, 0.5967, 0.625], ["Lu", 0.5278, 0.3054, 0.9607], ["Lu", 0.4611, 0.5019, 0.7399], ["O", 0.4714, 0.1809, 0.2591], ["O", 0.2783, 0.9875, 0.312], ["O", 0.964, 0.2057, 0.4803], ["O", 0.3806, 0.6787, 0.9802], ["O", 0.7967, 0.0102, 0.9728], ["O", 0.1213, 0.2798, 0.6368], ["O", 0.5555, 0.5468, 0.1607], ["Lu", 0.4504, 0.9649, 0.1757], ["Lu", 0.1804, 0.8335, 0.3914], ["O", 0.2728, 0.052, 0.6531], ["O", 0.073, 0.9556, 0.4862], ["O", 0.1049, 0.7369, 0.6263], ["Lu", 0.5672, 0.3688, 0.2353], ["O", 0.0166, 0.5224, 0.7242], ["O", 0.9085, 0.7528, 0.8329], ["Zr", 0.3491, 0.1769, 0.7356], ["O", 0.3017, 0.9414, 0.0691], ["Lu", 0.6286, 0.8378, 0.3786], ["Lu", 0.926, 0.0474, 0.4098], ["O", 0.5011, 0.1664, 0.8425], ["Zr", 0.6331, 0.6039, 0.5488], ["O", 0.5555, 0.9362, 0.0178], ["O", 0.7619, 0.4325, 0.2668], ["O", 0.7545, 0.9942, 0.462], ["O", 0.8156, 0.3284, 0.6206], ["Lu", 0.6342, 0.1151, 0.3451], ["O", 0.4802, 0.8002, 0.2601], ["O", 0.2921, 0.2266, 0.4286], ["Lu", 0.9479, 0.1933, 0.682], ["O", 0.7326, 0.1067, 0.7067], ["Lu", 0.0954, 0.2353, 0.9812], ["O", 0.1661, 0.3861, 0.2859], ["O", 0.9225, 0.8319, 0.0543], ["O", 0.9992, 0.4646, 0.4447], ["O", 0.8156, 0.1806, 0.3001], ["O", 0.6178, 0.6175, 0.7973], ["Lu", 0.2932, 0.6843, 0.5826], ["Lu", 0.1066, 0.5635, 0.2927], ["Lu", 0.4511, 0.3264, 0.496], ["Lu", 0.9545, 0.796, 0.2367], ["O", 0.454, 0.4685, 0.9212], ["Lu", 0.1034, 0.6677, 0.8021], ["O", 0.1366, 0.8501, 0.8571], ["O", 0.6374, 0.8934, 0.7666], ["O", 0.988, 0.0155, 0.7442], ["O", 0.764, 0.788, 0.2613], ["Zr", 0.3022, 0.2749, 0.2426], ["Lu", 0.7256, 0.6123, 0.2267], ["O", 0.2983, 0.8605, 0.5383], ["Lu", 0.8429, 0.4368, 0.7821], ["O", 0.2591, 0.6462, 0.4111]]}, "run_times": ["r²SCAN and HSE06 on the channel's crystal in our DFT code (4 atoms): 11 s on 16 vCPUs (Intel Xeon).", "melt, quench and vibrations of the glass with PET-MAD, 6 runs (102 atoms): 1,187 to 1,775 s each on 4 vCPUs (AMD EPYC, Intel Xeon).", "r²SCAN relaxation of the glass in our DFT code, 6 runs (102 atoms): 189 to 896 s each on 16 vCPUs (AMD EPYC).", "levels of the glass in our DFT code, once with HSE06 and twice with dielectric-dependent PBE0, 6 runs (102 atoms): 499 to 1,055 s each on 16 vCPUs (AMD EPYC, Intel Xeon).", "melt and quench of the insulator on the channel with PET-MAD, 10 runs (279 atoms): 718 to 1,921 s each on 16 vCPUs (AMD EPYC, Intel Xeon).", "r²SCAN relaxation of the stack in our DFT code, 10 runs (369 atoms): 436 to 735 s each on 16 vCPUs (AMD EPYC, Intel Xeon)."]}